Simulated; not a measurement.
{"subject": "A step of wet etching: the Si–Si bond of Si(OH)₃–SiH₂CH₃, attacked in water by H₂O₂, as an oxidant, with 3 further water molecules", "context": "The cluster is a free molecule that stands for one site of carbon-doped silicon, with no lattice to hold it. The etchant is met in peroxide baths. Clusters and etchants are crossed systematically, so this needn't be a workable etch, and one step's rate isn't a film's etch rate.", "cluster_smiles": "C[SiH2:2][Si:1](O)(O)O", "etchant_smiles": "[OH:3][OH:4]", "numbered_atoms": "1 is the centre, 2 leaves it, and 3 or an atom like it attacks, and parts from 4. Protons on N, O, S and halogens are free to move, so the names are of the starting forms.", "total_charge": 0, "method": {"search": "A learned potential (OrbMol-v2), with a correction for the solvent that we fitted to DFT, searched at random for the complexes, intermediates and saddles, with protons passing directly or by way of the other molecules. It kept only paths on which the named etchant breaks the named bond, though a water may bind the centre too, and which leave the cluster's other bonds whole. So an attack by another of the molecules, on another bond or on a capping group may be faster. Most of that search ran on a quicker network that we taught to copy the potential, which then refined the lowest. All structures are closed shells, so no path by way of radicals, or of the solid's own electrons and holes, was searched.", "structures_and_vibrations": "B3LYP-D4 in PySCF, in a C-PCM continuum of water with SMD's radii (but at least 2 Å for metals), then converged the lowest candidates, followed each saddle downhill to both its ends by relaxations in short steps, and gave the vibrations, by differences of its forces. Its basis is def2-SVP on H to F, and def2-TZVP on heavier atoms without the main groups' f functions, with diffuse functions on N, chalcogens and halogens. Every structure, vibration and energy here is from DFT or beyond. ", "energies": "Final energies are single points by PySCF, in the def2-TZVPD basis with density fitting, in SMD's continuum of water at 25 °C, with SMD18's radii for Br and I and at least 2 Å for each metal. Elements past Kr have def2's scalar-relativistic core potentials, and there is no other relativity, no spin–orbit coupling and no counterpoise correction. The second continuum is C-PCM, with 1.2 times the van der Waals radii (1.32 Å for H, and at least 2.4 Å for metals) and no surface tensions. The values in a vacuum are on the same structures. There most ions with two or more negative charges don't bind their last electrons, which only the basis holds in. CCSD(T) is a composite estimate of its basis limit in a vacuum, with ωB97M-V's solvation energy added: Hartree–Fock in quadruple zeta, MP2's correlation extrapolated from triple and quadruple zeta (both by PySCF), and Psi4's DLPNO-CCSD(T) less its local MP2 in triple zeta, with its normal cut-offs, but for a tight one on pairs and looser ones on triples. The bases are jun-cc-pV(n+d)Z for H, B to F and Al to Cl, cc-pwCVnZ for the d block, and aug-cc-pwCVnZ less its highest diffuse shell for the heavier p block, with core potentials from Cu on. The d block's outer cores and the heavier p block's d shells are correlated, and other cores are frozen. On 14 small reactions of ours, the local approximation was 0.014 eV (0.6% of their mean size) from canonical CCSD(T) on average, and at most 0.04 eV (3%), and bound every complex a little too weakly.", "charges_and_bond_orders": "Charges, Wiberg's bond orders (both in intrinsic atomic orbitals) and frontier levels are ωB97M-V's in SMD. Atoms are numbered by their lines in that point's own structure, and angles are in degrees.", "free_energies": "A free energy adds to each method's energy the zero-point and thermal terms of a rigid rotor and harmonic oscillator, with Grimme's free-rotor entropy for soft modes, at 1 mol/L. Each state is the lowest arrangement that was found for it, with no symmetry number or entropy of conformers, so values are for one bond. Changes of conformer and of hydrogen bonds, the moves of protons away from an intermediate's centre or within the reactants' and products' complexes, and a metal's uptake of water are all taken to be fast.", "barriers_and_rates": "The barrier is the largest rise in free energy along the path, from the separate reactants, their complex, or any intermediate that is reached before that rise's top. B3LYP-D4, with estimated thermal terms, judges which minima off the path are so reached. But where such a minimum seemed deep enough to raise the barrier, and its way in lay within about 30 kJ/mol of that top, ωB97M-V at 25 °C settles it for all methods. Every method's barrier is along the path that is lowest by ωB97M-V, which needn't be its own lowest. Rates are Eyring's, with no tunnelling or recrossing. The continuum is that of pure water at 25 °C at every temperature, which is a rough stand-in for a hot or concentrated bath, and its own entropy is counted in the energy. Bringing molecules together costs a gas's entropy here, so a barrier from the separate reactants probably grows too fast with temperature, by roughly 15 kJ/mol in 100 K, and these rates give no reliable activation energy."}, "known_errors": "These calculations missed their check against measurements, in every method. On 31 measured rates of molecules in water, ωB97M-V's barriers are 13 kJ/mol (17%) off on average, which is over a hundredfold in rate. It orders 49 of 53 clearly different pairs of molecules' rates rightly, but its differences are about as far off as the measured ones are large. Against 19 etch rates of Si, Ge and their compounds, each taken as one site's barrier, it's 27 kJ/mol (30%) off, and orders only 16 of 21 clear pairs rightly, so it doesn't predict selectivities. Its 22 activation energies are 30 kJ/mol (51%) too low on average. No molecule tested an oxidation, fluoride's attack on Si, or any bond of Si or Ge but Si–O, and nothing tested HfO₂, ZrO₂, a low-k film or any III–V compound but AlN. For Si–Si and Si–H bonds, ωB97M-V's barriers are 4 kJ/mol (5%) off on average against five etch rates of silicon, in baths with no oxidant. In our oxidations by peroxides, ωB97M-V is on average 14 kJ/mol (about 12% of the barrier) above CCSD(T) at 100 highest saddles whose O–O is over 1.7 Å, by up to 49, but on average level with it at 292 shorter ones. So a barrier with a long O–O is probably too high, and its choice between two mechanisms with unlike O–O lengths is unreliable. The products' complex is the lowest oxidised form that was found, which may lie further steps beyond the last saddle. In our own tests, three new searches in place of the one, with an earlier and less thorough way of following them up, moved 102 barriers by 4 kJ/mol (6%) on average, 13 of them by over 10, and by at most 26. Converging and vibrating the structures again in a triple-zeta basis on every atom moved 21 smaller cases' barriers by 1.2 kJ/mol (1.4%) on average, and by at most 4. The forces leave out the grid's response. Adding it, on a finer grid, moved 34 structures' free energies by 0.3 kJ/mol on average (0.4% of a typical barrier), and by at most 3.", "separate_reactants": {"about": "The zero of every level is the cluster alone at 1 mol/L, and the etchant together with its waters at 1 mol/L, each in the continuum.", "cluster": {"centre": "Si3", "centre's_charge": 1.54, "centre's_neighbours": [{"atoms": "Si3–Si2", "group": "SiH₂(C), which leaves", "length_ang": 2.34, "bond_order": 0.89, "charge": 0.54}, {"atoms": "Si3–O4", "group": "OH", "length_ang": 1.653, "bond_order": 0.73, "charge": -0.92, "hydrogen_bonds_accepted": 0, "angle_from_the_leaving_atom": 113}, {"atoms": "Si3–O5", "group": "OH", "length_ang": 1.651, "bond_order": 0.76, "charge": -0.91, "hydrogen_bonds_accepted": 0, "angle_from_the_leaving_atom": 107}, {"atoms": "Si3–O6", "group": "OH", "length_ang": 1.653, "bond_order": 0.73, "charge": -0.92, "hydrogen_bonds_accepted": 0, "angle_from_the_leaving_atom": 114}], "highest_filled_eV": -9.829, "lowest_empty_eV": 0.743}, "etchant_with_its_waters": {"molecules": "H₂O₂ + 3 H₂O", "highest_filled_eV": -10.452}}, "mechanism": "oxidation in several steps", "lowest_path_found": [{"point": "the reactants' complex", "molecules": "Si₂CH₈O₃ + H₂O₂ + 3 H₂O", "free_energy_at_25_C_kJ_per_mol": {"ωB97M-V": 21.7, "PBE0-D3(BJ)": 18.8, "r²SCAN-D4": 15.3, "LC-ωPBE-D3(BJ)": 26.7, "ωB97M-V in C-PCM": 19.0}, "energy_without_thermal_terms_by_ωB97M-V_kJ_per_mol": -46.3, "centre": "Si3", "centre's_charge": 1.49, "centre's_neighbours": [{"atoms": "Si3–Si2", "group": "SiH₂(C), which leaves", "length_ang": 2.337, "bond_order": 0.91, "charge": 0.57}, {"atoms": "Si3–O4", "group": "OH", "length_ang": 1.648, "bond_order": 0.77, "charge": -0.93, "hydrogen_bonds_accepted": 0, "angle_from_the_leaving_atom": 108}, {"atoms": "Si3–O5", "group": "OH", "length_ang": 1.664, "bond_order": 0.71, "charge": -0.91, "hydrogen_bonds_accepted": 1, "angle_from_the_leaving_atom": 113}, {"atoms": "Si3–O6", "group": "OH", "length_ang": 1.652, "bond_order": 0.76, "charge": -0.92, "hydrogen_bonds_accepted": 0, "angle_from_the_leaving_atom": 110}]}, {"point": "saddle 1", "what": "Between the two ends of its descents, Si3–O7 forms, H20 moves from O7 to O11, H24 moves from O10 to O5 and H27 moves from O11 to O10.", "unstable_mode_per_cm": "598i", "that_mode_mostly_changes": ["O10–H27", "O11–H27"], "free_energy_at_25_C_kJ_per_mol": {"ωB97M-V": 88.2, "PBE0-D3(BJ)": 83.1, "r²SCAN-D4": 66.6, "LC-ωPBE-D3(BJ)": 90.2, "ωB97M-V in C-PCM": 94.3}, "energy_without_thermal_terms_by_ωB97M-V_kJ_per_mol": 36.4, "centre": "Si3", "centre's_charge": 1.5, "centre's_neighbours": [{"atoms": "Si3–Si2", "group": "SiH₂(C), which leaves", "length_ang": 2.365, "bond_order": 0.84, "charge": 0.5}, {"atoms": "Si3–O4", "group": "OH", "length_ang": 1.754, "bond_order": 0.58, "charge": -0.96, "hydrogen_bonds_accepted": 0, "angle_from_the_leaving_atom": 94}, {"atoms": "Si3–O5", "group": "OH", "length_ang": 1.7, "bond_order": 0.65, "charge": -0.87, "hydrogen_bonds_accepted": 1, "angle_from_the_leaving_atom": 120}, {"atoms": "Si3–O6", "group": "OH", "length_ang": 1.693, "bond_order": 0.68, "charge": -0.91, "hydrogen_bonds_accepted": 0, "angle_from_the_leaving_atom": 124}, {"atoms": "Si3–O7", "group": "O(O)", "length_ang": 1.864, "bond_order": 0.46, "charge": -0.52, "hydrogen_bonds_accepted": 1, "angle_from_the_leaving_atom": 84}], "other_changing_bonds": [{"atoms": "O5–H24", "length_ang": 1.535, "bond_order": 0.18}, {"atoms": "O7–H20", "length_ang": 1.533, "bond_order": 0.18}, {"atoms": "O10–H24", "length_ang": 1.028, "bond_order": 0.65}, {"atoms": "O10–H27", "length_ang": 1.209, "bond_order": 0.42}, {"atoms": "O11–H20", "length_ang": 1.03, "bond_order": 0.65}, {"atoms": "O11–H27", "length_ang": 1.208, "bond_order": 0.42}]}, {"point": "intermediate 1", "what": "an adduct", "molecules": "Si₂CH₁₀O₅ + 3 H₂O", "free_energy_at_25_C_kJ_per_mol": {"ωB97M-V": 56.7, "PBE0-D3(BJ)": 61.6, "r²SCAN-D4": 51.4, "LC-ωPBE-D3(BJ)": 64.6, "ωB97M-V in C-PCM": 56.5}, "energy_without_thermal_terms_by_ωB97M-V_kJ_per_mol": -5.5, "centre": "Si3", "centre's_charge": 1.47, "centre's_neighbours": [{"atoms": "Si3–Si2", "group": "SiH₂(C), which leaves", "length_ang": 2.347, "bond_order": 0.88, "charge": 0.56}, {"atoms": "Si3–O4", "group": "OH", "length_ang": 1.673, "bond_order": 0.7, "charge": -0.89, "hydrogen_bonds_accepted": 1, "angle_from_the_leaving_atom": 120}, {"atoms": "Si3–O5", "group": "OH", "length_ang": 1.667, "bond_order": 0.72, "charge": -0.91, "hydrogen_bonds_accepted": 0, "angle_from_the_leaving_atom": 122}, {"atoms": "Si3–O6", "group": "OH₂", "length_ang": 2.142, "bond_order": 0.26, "charge": -0.72, "hydrogen_bonds_accepted": 0, "angle_from_the_leaving_atom": 83}, {"atoms": "Si3–O7", "group": "O(O)", "length_ang": 1.747, "bond_order": 0.61, "charge": -0.58, "hydrogen_bonds_accepted": 0, "angle_from_the_leaving_atom": 92}]}, {"point": "saddle 2", "what": "Between the two ends of its descents, Si2–O7 forms, Si3–Si2 breaks, O7–O8 breaks and H18 moves from O5 to O8.", "unstable_mode_per_cm": "464i", "that_mode_mostly_changes": ["O7–O8", "Si2–O7"], "free_energy_at_25_C_kJ_per_mol": {"ωB97M-V": 104.8, "PBE0-D3(BJ)": 91.0, "r²SCAN-D4": 55.5, "LC-ωPBE-D3(BJ)": 126.5, "ωB97M-V in C-PCM": 101.9}, "energy_without_thermal_terms_by_ωB97M-V_kJ_per_mol": 45.1, "centre": "Si3", "centre's_charge": 1.59, "centre's_neighbours": [{"atoms": "Si3–Si2", "group": "SiH₂(C), which leaves", "length_ang": 2.451, "bond_order": 0.66, "charge": 0.55}, {"atoms": "Si3–O4", "group": "OH", "length_ang": 1.66, "bond_order": 0.71, "charge": -0.94, "hydrogen_bonds_accepted": 0, "angle_from_the_leaving_atom": 106}, {"atoms": "Si3–O5", "group": "OH₂", "length_ang": 1.828, "bond_order": 0.46, "charge": -0.71, "hydrogen_bonds_accepted": 0, "angle_from_the_leaving_atom": 151}, {"atoms": "Si3–O6", "group": "OH", "length_ang": 1.691, "bond_order": 0.66, "charge": -0.88, "hydrogen_bonds_accepted": 1, "angle_from_the_leaving_atom": 98}, {"atoms": "Si3–O7", "group": "O(O)", "length_ang": 1.701, "bond_order": 0.68, "charge": -0.59, "hydrogen_bonds_accepted": 0, "angle_from_the_leaving_atom": 71}], "other_changing_bonds": [{"atoms": "Si2–O7", "length_ang": 2.499, "bond_order": 0.17}, {"atoms": "O7–O8", "length_ang": 1.65, "bond_order": 0.77}]}, {"point": "the products' complex", "molecules": "Si₂CH₈O₄ + 4 H₂O", "free_energy_at_25_C_kJ_per_mol": {"ωB97M-V": -549.8, "PBE0-D3(BJ)": -528.0, "r²SCAN-D4": -545.4, "LC-ωPBE-D3(BJ)": -534.7, "ωB97M-V in C-PCM": -555.4}, "energy_without_thermal_terms_by_ωB97M-V_kJ_per_mol": -613.7, "centre": "Si3", "centre's_charge": 1.93, "centre's_neighbours": [{"atoms": "Si3–Si2", "group": "SiH₂(C)(O), which leaves", "length_ang": 3.131, "bond_order": 0, "charge": 1.25}, {"atoms": "Si3–O4", "group": "OH", "length_ang": 1.641, "bond_order": 0.74, "charge": -0.94, "hydrogen_bonds_accepted": 0}, {"atoms": "Si3–O5", "group": "OH", "length_ang": 1.637, "bond_order": 0.76, "charge": -0.94, "hydrogen_bonds_accepted": 0}, {"atoms": "Si3–O6", "group": "O(Si)", "length_ang": 1.618, "bond_order": 0.74, "charge": -1.02, "hydrogen_bonds_accepted": 0}, {"atoms": "Si3–O7", "group": "OH", "length_ang": 1.638, "bond_order": 0.75, "charge": -0.94, "hydrogen_bonds_accepted": 0}], "imaginary_modes_counted_as_real_per_cm": ["6i"]}], "barrier": {"at_25_C_kJ_per_mol": {"ωB97M-V": 104.8, "PBE0-D3(BJ)": 91.0, "r²SCAN-D4": 66.6, "LC-ωPBE-D3(BJ)": 126.5, "ωB97M-V in C-PCM": 101.9}, "range_over_the_methods_kJ_per_mol": 59.9, "that_range_as_percent_of_ωB97M-V's_barrier": 57, "by_ωB97M-V_it_runs": "from the separate reactants to saddle 2", "its_parts_by_ωB97M-V_kJ_per_mol": {"energy_in_a_vacuum": -6.3, "the_continuum": 51.4, "zero_point_energy": 5.0, "thermal_enthalpy": -2.4, "minus_T_times_entropy": 57.1}, "the_same_rise_by_the_structures'_B3LYP-D4_kJ_per_mol": 92.4}, "rates": [{"celsius": 25, "barrier_by_ωB97M-V_kJ_per_mol": 104.8, "log10_of_the_rate_per_second_with_1_mol_per_L_of_etchant": {"ωB97M-V": -5.6, "PBE0-D3(BJ)": -3.1, "r²SCAN-D4": 1.1, "LC-ωPBE-D3(BJ)": -9.4, "ωB97M-V in C-PCM": -5.1}, "log10_of_the_dilute_rate_constant_from_the_separate_reactants_by_ωB97M-V_L_per_mol_s": -5.6}, {"celsius": 80, "barrier_by_ωB97M-V_kJ_per_mol": 115.8, "log10_of_the_rate_per_second_with_1_mol_per_L_of_etchant": {"ωB97M-V": -4.3, "PBE0-D3(BJ)": -2.2, "r²SCAN-D4": 1.4, "LC-ωPBE-D3(BJ)": -7.5, "ωB97M-V in C-PCM": -3.8}}], "another_path": {"mechanism": "oxidation in several steps", "points": ["the reactants' complex", "saddle 1", "intermediate 1", {"point": "saddle 3", "what": "Between the two ends of its descents, H22 moves from O6 to O9.", "unstable_mode_per_cm": "325i", "that_mode_mostly_changes": ["O6–H22", "O9–H22"], "free_energy_at_25_C_kJ_per_mol": {"ωB97M-V": 71.9, "PBE0-D3(BJ)": 66.2, "r²SCAN-D4": 51.6, "LC-ωPBE-D3(BJ)": 75.6, "ωB97M-V in C-PCM": 72.4}, "energy_without_thermal_terms_by_ωB97M-V_kJ_per_mol": 10.6, "note": "By ωB97M-V, with the thermal terms, it lies under a neighbouring minimum, and so is no barrier from that side.", "centre": "Si3", "centre's_charge": 1.49, "centre's_neighbours": [{"atoms": "Si3–Si2", "group": "SiH₂(C), which leaves", "length_ang": 2.371, "bond_order": 0.85, "charge": 0.53}, {"atoms": "Si3–O4", "group": "OH", "length_ang": 1.7, "bond_order": 0.66, "charge": -0.88, "hydrogen_bonds_accepted": 1, "angle_from_the_leaving_atom": 121}, {"atoms": "Si3–O5", "group": "OH", "length_ang": 1.692, "bond_order": 0.68, "charge": -0.88, "hydrogen_bonds_accepted": 1, "angle_from_the_leaving_atom": 125}, {"atoms": "Si3–O6", "group": "OH", "length_ang": 1.824, "bond_order": 0.47, "charge": -0.81, "hydrogen_bonds_accepted": 1, "angle_from_the_leaving_atom": 92}, {"atoms": "Si3–O7", "group": "O(O)", "length_ang": 1.801, "bond_order": 0.54, "charge": -0.58, "hydrogen_bonds_accepted": 0, "angle_from_the_leaving_atom": 83}], "other_changing_bonds": [{"atoms": "O6–H22", "length_ang": 1.281, "bond_order": 0.36}, {"atoms": "O9–H22", "length_ang": 1.148, "bond_order": 0.48}]}, {"point": "intermediate 2", "what": "an adduct", "molecules": "Si₂CH₉O₅⁻ + H₃O⁺ + 2 H₂O", "free_energy_at_25_C_kJ_per_mol": {"ωB97M-V": 77.5, "PBE0-D3(BJ)": 71.6, "r²SCAN-D4": 56.9, "LC-ωPBE-D3(BJ)": 81.9, "ωB97M-V in C-PCM": 77.6}, "energy_without_thermal_terms_by_ωB97M-V_kJ_per_mol": 11.8, "centre": "Si3", "centre's_charge": 1.5, "centre's_neighbours": [{"atoms": "Si3–Si2", "group": "SiH₂(C), which leaves", "length_ang": 2.368, "bond_order": 0.84, "charge": 0.53}, {"atoms": "Si3–O4", "group": "OH", "length_ang": 1.702, "bond_order": 0.66, "charge": -0.88, "hydrogen_bonds_accepted": 1, "angle_from_the_leaving_atom": 123}, {"atoms": "Si3–O5", "group": "OH", "length_ang": 1.695, "bond_order": 0.67, "charge": -0.88, "hydrogen_bonds_accepted": 1, "angle_from_the_leaving_atom": 123}, {"atoms": "Si3–O6", "group": "OH", "length_ang": 1.806, "bond_order": 0.49, "charge": -0.84, "hydrogen_bonds_accepted": 1, "angle_from_the_leaving_atom": 91}, {"atoms": "Si3–O7", "group": "O(O)", "length_ang": 1.805, "bond_order": 0.54, "charge": -0.58, "hydrogen_bonds_accepted": 0, "angle_from_the_leaving_atom": 84}]}, {"point": "saddle 4", "what": "Between the two ends of its descents, Si2–O7 forms, Si3–Si2 breaks, O7–O8 breaks, H18 moves from O5 to O8 and H26 moves from O11 to O5.", "unstable_mode_per_cm": "441i", "that_mode_mostly_changes": ["O7–O8", "Si2–O7"], "free_energy_at_25_C_kJ_per_mol": {"ωB97M-V": 109.3, "PBE0-D3(BJ)": 91.8, "r²SCAN-D4": 56.6, "LC-ωPBE-D3(BJ)": 128.9, "ωB97M-V in C-PCM": 108.7}, "energy_without_thermal_terms_by_ωB97M-V_kJ_per_mol": 44.3, "centre": "Si3", "centre's_charge": 1.59, "centre's_neighbours": [{"atoms": "Si3–Si2", "group": "SiH₂(C), which leaves", "length_ang": 2.457, "bond_order": 0.66, "charge": 0.55}, {"atoms": "Si3–O4", "group": "OH", "length_ang": 1.695, "bond_order": 0.64, "charge": -0.89, "hydrogen_bonds_accepted": 1, "angle_from_the_leaving_atom": 108}, {"atoms": "Si3–O5", "group": "OH", "length_ang": 1.718, "bond_order": 0.62, "charge": -0.85, "hydrogen_bonds_accepted": 1, "angle_from_the_leaving_atom": 145}, {"atoms": "Si3–O6", "group": "OH", "length_ang": 1.719, "bond_order": 0.61, "charge": -0.88, "hydrogen_bonds_accepted": 1, "angle_from_the_leaving_atom": 94}, {"atoms": "Si3–O7", "group": "O(O)", "length_ang": 1.722, "bond_order": 0.64, "charge": -0.59, "hydrogen_bonds_accepted": 0, "angle_from_the_leaving_atom": 70}], "other_changing_bonds": [{"atoms": "Si2–O7", "length_ang": 2.472, "bond_order": 0.18}, {"atoms": "O5–H26", "length_ang": 1.488, "bond_order": 0.21}, {"atoms": "O7–O8", "length_ang": 1.64, "bond_order": 0.78}, {"atoms": "O11–H26", "length_ang": 1.044, "bond_order": 0.62}]}, "the products' complex"], "barrier_at_25_C_kJ_per_mol": {"ωB97M-V": 109.3, "PBE0-D3(BJ)": 91.8, "r²SCAN-D4": 66.6, "LC-ωPBE-D3(BJ)": 128.9, "ωB97M-V in C-PCM": 108.7}}, "net_reaction": {"about": "That bond's reaction with the neutral reagent, between separate molecules in the continuum with no explicit water, each at 1 mol/L but for water, which is pure. The path's own products may differ from these, as by taking up water. Against eight measured equilibria, ωB97M-V's net reactions are 28 kJ/mol (109%) too favourable for the four in which HF replaces a borate's OH, and 6 (47%) off on average for the rest.", "smiles": "C[SiH2][Si](O)(O)O + OO >> C[SiH2]O[Si](O)(O)O + O", "free_energy_at_25_C_kJ_per_mol": {"ωB97M-V": -559.7, "PBE0-D3(BJ)": -533.7, "r²SCAN-D4": -550.0, "LC-ωPBE-D3(BJ)": -548.1, "CCSD(T)": -569.9, "ωB97M-V in C-PCM": -561.1}, "energy_without_thermal_terms_by_ωB97M-V_kJ_per_mol": -577.3}, "other_saddles_or_held_points": {"about": "These are the structures' own B3LYP-D4 energies, with no thermal terms, above the reactants' complex. None is on the paths above.", "list": [{"between": ["the reactants' complex", "intermediate 2"], "is_a_saddle": true, "energy_kJ_per_mol": 93.5, "changing_bonds_ang": ["Si–O 1.83", "O–H 2.52"]}, {"between": ["the reactants' complex", "the products' complex"], "is_a_saddle": true, "energy_kJ_per_mol": 109.9, "changing_bonds_ang": ["Si–Si 2.48", "Si–O 2.61", "Si–O 1.83", "O–O 1.69", "O–H 1.07", "O–H 1.41"]}]}, "starts_in_the_search": 8719, "series": ["Si(OH)₃ bound to a substituted Si, in which what changes is the group that leaves", "Si(OH)₃–SiH₂CH₃ with each etchant"], "structures_ang": {"the separate cluster": ["C 0.314 -1.525 1.645", "Si -0.844 -0.258 0.890", "Si 0.134 0.733 -0.991", "O 1.573 1.481 -0.668", "O -0.979 1.790 -1.598", "O 0.635 -0.350 -2.135", "H 0.540 -2.321 0.917", "H 1.263 -1.050 1.941", "H -0.136 -1.988 2.538", "H -2.131 -0.890 0.486", "H -1.168 0.814 1.872", "H 1.580 2.187 -0.004", "H -0.757 2.326 -2.376", "H -0.025 -0.948 -2.517"], "the reactants' complex": ["C 0.947 2.115 -3.239", "Si -0.385 2.713 -2.060", "Si -0.767 1.117 -0.397", "O -1.163 -0.299 -1.140", "O 0.552 0.854 0.583", "O -1.945 1.641 0.636", "O -0.163 -0.319 2.915", "O -1.581 -0.373 2.654", "O -1.517 -2.291 0.724", "O 0.977 -2.635 1.769", "O 2.256 -1.082 -0.122", "H 1.882 1.914 -2.692", "H 0.631 1.183 -3.733", "H 1.155 2.868 -4.016", "H -1.655 2.979 -2.793", "H 0.023 3.989 -1.409", "H 1.330 -3.352 2.318", "H 1.240 0.201 0.268", "H -2.031 1.106 1.455", "H 0.177 0.201 2.134", "H -1.668 -1.151 2.038", "H -2.139 -3.030 0.640", "H -0.651 -2.679 0.992", "H -1.313 -1.087 -0.561", "H 0.682 -1.933 2.390", "H 1.941 -1.734 0.548", "H 3.186 -0.917 0.098"], "saddle 1": ["C 0.544 -3.380 -1.246", "Si -0.162 -2.140 -0.014", "Si 0.711 0.017 -0.437", "O 2.253 -0.340 0.318", "O 0.312 1.320 0.579", "O 1.485 0.457 -1.878", "O -0.876 0.249 -1.389", "O -0.953 1.478 -2.196", "O 2.091 2.082 2.535", "O -2.027 1.889 1.446", "O -3.115 0.498 -0.191", "H 0.203 -4.405 -1.030", "H 0.233 -3.121 -2.271", "H 1.646 -3.368 -1.212", "H -1.653 -2.238 -0.039", "H 0.239 -2.560 1.365", "H 2.194 -0.660 1.229", "H 0.997 1.567 1.244", "H 2.446 0.531 -1.800", "H -2.253 0.293 -0.715", "H -0.044 1.496 -2.561", "H 3.006 1.876 2.286", "H 2.089 3.040 2.688", "H -1.065 1.722 1.124", "H -2.223 2.828 1.286", "H -3.412 -0.340 0.200", "H -2.665 1.211 0.675"], "intermediate 1": ["C -1.212 -3.058 1.043", "Si -1.577 -2.183 -0.579", "Si -0.455 -0.126 -0.720", "O 0.886 0.160 0.239", "O -1.212 1.271 -1.223", "O -1.564 0.318 1.057", "O 0.329 -0.589 -2.211", "O 1.149 0.472 -2.802", "O -1.431 2.884 1.747", "O 3.246 -0.238 -1.169", "O 1.226 2.725 1.177", "H -1.544 -2.457 1.904", "H -1.728 -4.031 1.084", "H -0.130 -3.238 1.147", "H -1.196 -3.073 -1.712", "H -3.041 -1.932 -0.710", "H 1.751 -0.050 -0.182", "H -0.969 1.539 -2.122", "H -1.230 -0.131 1.850", "H 3.631 -1.124 -1.264", "H 2.026 0.290 -2.387", "H -1.573 1.294 1.293", "H -1.864 3.474 1.111", "H -0.460 2.972 1.567", "H 3.994 0.348 -0.971", "H 1.794 2.696 1.961", "H 1.156 1.787 0.873"], "saddle 2": ["C 0.907 -3.378 0.386", "Si -0.567 -2.583 -0.464", "Si -0.474 -0.134 -0.429", "O 0.151 0.266 1.056", "O -0.323 1.467 -1.299", "O -2.133 0.164 -0.306", "O 0.777 -0.709 -1.429", "O 1.890 0.387 -1.957", "O 2.921 0.153 0.664", "O -3.101 2.414 0.984", "O -0.982 3.646 -0.143", "H 0.758 -4.461 0.526", "H 1.822 -3.225 -0.208", "H 1.066 -2.922 1.377", "H -0.774 -3.186 -1.812", "H -1.805 -2.938 0.310", "H 1.132 0.230 1.085", "H 0.598 1.489 -1.680", "H -2.667 -0.591 -0.016", "H -1.767 3.327 0.378", "H 2.454 0.374 -1.150", "H 3.512 0.806 1.070", "H 3.330 -0.707 0.855", "H -2.807 1.565 0.576", "H -3.044 2.267 1.941", "H -0.549 2.357 -0.831", "H -0.326 3.924 0.515"], "the products' complex": ["C 3.411 -1.921 1.709", "Si 1.860 -2.909 1.964", "Si -0.025 -0.885 0.497", "O -0.048 0.305 1.626", "O -1.541 -1.252 -0.001", "O 0.577 -2.224 1.176", "O 0.949 -0.487 -0.758", "O -0.962 2.577 0.386", "O -3.026 0.993 -0.489", "O 0.221 1.847 -1.963", "O -2.146 1.178 -3.102", "H 3.288 -0.894 2.091", "H 4.252 -2.390 2.246", "H 3.670 -1.866 0.639", "H 2.005 -4.289 1.436", "H 1.515 -2.994 3.406", "H -0.342 1.196 1.316", "H -2.154 -0.496 -0.170", "H -3.920 1.119 -0.136", "H -2.594 1.068 -2.231", "H -0.460 2.534 -0.464", "H -0.919 3.496 0.690", "H -2.461 1.691 -0.081", "H 0.749 0.352 -1.244", "H 0.820 2.331 -2.552", "H -2.132 0.291 -3.492", "H -0.587 1.628 -2.497"], "saddle 3": ["C -1.780 -2.969 1.071", "Si -0.852 -2.625 -0.530", "Si 0.282 -0.542 -0.550", "O 1.665 -0.276 0.402", "O -0.167 0.796 -1.483", "O -0.779 0.137 0.770", "O 1.193 -1.306 -1.902", "O 2.074 -0.378 -2.640", "O -0.456 2.417 1.539", "O -0.870 3.344 -0.879", "O 2.140 2.088 1.670", "H -2.261 -3.960 1.042", "H -1.094 -2.948 1.934", "H -2.564 -2.213 1.241", "H 0.076 -3.763 -0.793", "H -1.831 -2.630 -1.660", "H 2.475 -0.629 0.003", "H 0.336 0.827 -2.313", "H -0.870 -0.436 1.545", "H -1.800 3.503 -1.104", "H 1.948 -0.688 -3.553", "H -0.632 1.335 1.201", "H -0.643 2.942 0.699", "H 0.544 2.442 1.673", "H -0.678 2.419 -1.182", "H 2.496 1.918 2.555", "H 2.049 1.197 1.244"], "intermediate 2": ["C -1.714 -2.922 -1.500", "Si -0.432 -2.793 -0.125", "Si 0.432 -0.589 -0.047", "O 1.526 -0.067 1.147", "O 0.030 0.613 -1.173", "O -0.973 -0.030 0.940", "O 1.722 -1.275 -1.106", "O 2.633 -0.260 -1.684", "O -1.119 2.344 1.590", "O 1.373 2.386 2.296", "O -1.172 3.023 -0.909", "H -1.249 -2.722 -2.478", "H -2.171 -3.925 -1.532", "H -2.517 -2.182 -1.348", "H -1.099 -3.111 1.177", "H 0.596 -3.855 -0.319", "H 2.445 -0.305 0.952", "H 0.695 0.666 -1.880", "H -1.149 -0.582 1.716", "H 1.507 1.472 1.930", "H 2.809 -0.648 -2.558", "H -1.097 1.287 1.336", "H -1.168 2.786 0.677", "H -0.177 2.505 1.937", "H 1.537 2.312 3.249", "H -0.717 2.160 -1.098", "H -0.550 3.712 -1.189"], "saddle 4": ["C 1.219 -3.773 0.293", "Si -0.171 -2.746 -0.447", "Si 0.094 -0.305 -0.353", "O 0.821 0.080 1.129", "O 0.107 1.139 -1.284", "O -1.550 -0.017 0.057", "O 1.382 -1.003 -1.259", "O 2.523 0.025 -1.836", "O 0.581 2.632 2.057", "O -2.949 2.284 0.217", "O -0.606 3.269 -0.132", "H 0.922 -4.828 0.406", "H 2.117 -3.728 -0.342", "H 1.488 -3.385 1.289", "H -0.499 -3.245 -1.815", "H -1.409 -3.023 0.361", "H 1.749 -0.191 1.201", "H 0.960 1.195 -1.759", "H -1.963 -0.725 0.573", "H -1.595 3.045 0.008", "H 2.606 -0.357 -2.727", "H 0.012 2.649 2.842", "H 0.679 1.673 1.820", "H -2.537 1.382 0.133", "H -3.548 2.370 -0.541", "H -0.270 2.442 -0.674", "H -0.161 3.141 0.784"]}, "run_times": ["search by a learned potential (OrbMol-v2) plus a model of solvation (27 atoms): 870 s on 32 vCPUs (AMD EPYC).", "convergence of saddles, with the descents to their ends, by B3LYP-D4 in C-PCM water, in PySCF, 6 runs (27 atoms): 543 to 1,474 s each on 8 vCPUs (AMD EPYC, Intel Xeon).", "relaxation of the lowest candidates by B3LYP-D4 in C-PCM water, in PySCF, 4 runs (27 atoms): 467 to 646 s each on 8 vCPUs (AMD EPYC, Intel Xeon).", "vibrations by B3LYP-D4 in C-PCM water, in PySCF, 9 runs (15 to 27 atoms): 123 to 950 s each on 16 vCPUs (AMD EPYC, Intel Xeon).", "def2-TZVPD single points in PySCF, in four functionals in SMD water, and in ωB97M-V also in C-PCM and a vacuum, 15 runs (3 to 27 atoms): 18 to 1,836 s each on 4 vCPUs (AMD EPYC, Intel Xeon).", "search by a learned potential (OrbMol-v2) plus a model of solvation, 3 runs (13 to 15 atoms): 65 to 121 s each on 16 vCPUs (AMD EPYC).", "relaxation of the lowest candidates by B3LYP-D4 in C-PCM water, in PySCF, 5 runs (3 to 15 atoms): 17 to 270 s each on 4 vCPUs (AMD EPYC, Intel Xeon).", "vibrations by B3LYP-D4 in C-PCM water, in PySCF, 4 runs (3 to 14 atoms): 7 to 298 s each on 4 vCPUs (AMD EPYC, Intel Xeon).", "search by a learned potential (OrbMol-v2) plus a model of solvation, 2 runs (3 to 4 atoms): 10 to 60 s each on 4 vCPUs (AMD EPYC)."]}